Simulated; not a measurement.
{"series": "Core levels of the products of the adsorption of SiMe2Cl2 on the close-packed faces of bare metals", "what_changes": "the metal", "about": "These values are gathered from the members' own records, and the series may have further members that aren't given here. A pair of members is compared in the methods that have both. The methods disagree on it if two put it in opposite orders, each by more than any stated margin, and it's otherwise too close to tell if one is within that margin. Signs are counted likewise. A percentage is null where the mean size is within the margin. Agreement between methods doesn't show that they're right.", "quantities": [{"quantity": "Si 2p3/2 binding energy from the Fermi level, in eV", "methods_and_checks": ["Plane-wave PAW DFT in VASP 6.6.1, as the difference of total energies with and without a core hole, corrected on a surface for the hole's periodic images. Each functional takes the same structure, which r²SCAN+rVV10 in our DFT code relaxed, mostly from a learned potential's proposal. Each element's binding energies are tied to one measured line, so the functionals' agreement on their size shows little, and it's their changes between members that test them. The runs have a frozen core, and on our test molecules r²SCAN's 2p shifts of Al, Si, P and S were on average 6 to 7% larger than all-electron PySCF's, by up to 0.6 eV, and some metals' were off by as large a share or more. A small shift whose initial- and final-state parts nearly cancel can be off by a larger one. A member with unlike atoms of an element gives the sort that its note names. Unless the quantity names an element, that atom can be of another element from one member to the next, as the one that binds comes first. Outside metals each face has its own zero, its vacuum level, so a change of binding energy between faces includes that of their potentials, and spectra wouldn't show it as it stands. Members can differ in their site and coverage, and their own records have the known errors."], "members": [{"member": "bare Cu(111)", "note": "2p3/2 of Si in C2H6ClSi, bonded to 2 C and Cl, and to 3 Cu of the surface; its sort is unchecked against measurements", "r²SCAN": 100.34, "RPBE": 100.37, "PBEsol": 100.39}, {"member": "bare Ru(0001)", "note": "2p3/2 of Si in C2H6ClSi, bonded to 2 C and Cl, and to 2 Ru of the surface; its sort is unchecked against measurements", "r²SCAN": 100.15, "RPBE": 100.17, "PBEsol": 100.19}, {"member": "bare Rh(111)", "note": "2p3/2 of Si in C2H6ClSi, bonded to 2 C and Cl, and to Rh of the surface; its sort is unchecked against measurements", "r²SCAN": 99.95, "RPBE": 99.97, "PBEsol": 99.99}, {"member": "bare Ir(111)", "note": "2p3/2 of Si in C2H6ClSi, bonded to 2 C and Cl, and to Ir of the surface; its sort is unchecked against measurements", "r²SCAN": 99.98, "RPBE": 100.02, "PBEsol": 100.03}], "agreement": {"margin": 0.1, "all methods": {"on_each_member's_sign": {"agree": 4, "disagree": 0}, "on_each_pair's_order": {"agree": 5, "disagree": 0, "too_close_to_tell": 1}}, "RPBE against r²SCAN": {"on_each_member's_sign": {"agree": 4, "disagree": 0}, "on_each_pair's_order": {"agree": 5, "disagree": 0, "too_close_to_tell": 1}, "mean_difference": 0.0275, "mean_absolute_difference_as_percent_of_the_mean_size": 0.0, "mean_absolute_difference_in_changes_between_members_as_percent_of_their_mean_size": 5.2}, "PBEsol against r²SCAN": {"on_each_member's_sign": {"agree": 4, "disagree": 0}, "on_each_pair's_order": {"agree": 5, "disagree": 0, "too_close_to_tell": 1}, "mean_difference": 0.045, "mean_absolute_difference_as_percent_of_the_mean_size": 0.0, "mean_absolute_difference_in_changes_between_members_as_percent_of_their_mean_size": 3.0}}}, {"quantity": "shift from free SiMe2Cl2's Si bonded to 2 C and 2 Cl, in eV", "methods_and_checks": ["Plane-wave PAW DFT in VASP 6.6.1, as the difference of total energies with and without a core hole, corrected on a surface for the hole's periodic images. Each functional takes the same structure, which r²SCAN+rVV10 in our DFT code relaxed, mostly from a learned potential's proposal. Each element's binding energies are tied to one measured line, so the functionals' agreement on their size shows little, and it's their changes between members that test them. The runs have a frozen core, and on our test molecules r²SCAN's 2p shifts of Al, Si, P and S were on average 6 to 7% larger than all-electron PySCF's, by up to 0.6 eV, and some metals' were off by as large a share or more. A small shift whose initial- and final-state parts nearly cancel can be off by a larger one. A member with unlike atoms of an element gives the sort that its note names. Unless the quantity names an element, that atom can be of another element from one member to the next, as the one that binds comes first. Outside metals each face has its own zero, its vacuum level, so a change of binding energy between faces includes that of their potentials, and spectra wouldn't show it as it stands. Members can differ in their site and coverage, and their own records have the known errors."], "members": [{"member": "bare Cu(111)", "note": "2p3/2 of Si in C2H6ClSi, bonded to 2 C and Cl, and to 3 Cu of the surface; counted from free SiMe2Cl2's Si bonded to 2 C and 2 Cl; its sort is unchecked against measurements", "r²SCAN": -2.87, "RPBE": -2.92, "PBEsol": -2.66}, {"member": "bare Ru(0001)", "note": "2p3/2 of Si in C2H6ClSi, bonded to 2 C and Cl, and to 2 Ru of the surface; counted from free SiMe2Cl2's Si bonded to 2 C and 2 Cl; its sort is unchecked against measurements", "r²SCAN": -2.86, "RPBE": -2.87, "PBEsol": -2.61}, {"member": "bare Rh(111)", "note": "2p3/2 of Si in C2H6ClSi, bonded to 2 C and Cl, and to Rh of the surface; counted from free SiMe2Cl2's Si bonded to 2 C and 2 Cl; its sort is unchecked against measurements", "r²SCAN": -2.97, "RPBE": -2.96, "PBEsol": -2.71}, {"member": "bare Ir(111)", "note": "2p3/2 of Si in C2H6ClSi, bonded to 2 C and Cl, and to Ir of the surface; counted from free SiMe2Cl2's Si bonded to 2 C and 2 Cl; its sort is unchecked against measurements", "r²SCAN": -2.52, "RPBE": -2.53, "PBEsol": -2.31}], "agreement": {"margin": 0.1, "all methods": {"on_each_member's_sign": {"agree": 4, "disagree": 0}, "on_each_pair's_order": {"agree": 3, "disagree": 0, "too_close_to_tell": 3}}, "RPBE against r²SCAN": {"on_each_member's_sign": {"agree": 4, "disagree": 0}, "on_each_pair's_order": {"agree": 3, "disagree": 0, "too_close_to_tell": 3}, "mean_difference": -0.015, "mean_absolute_difference_as_percent_of_the_mean_size": 0.7, "mean_absolute_difference_in_changes_between_members_as_percent_of_their_mean_size": 13.2}, "PBEsol against r²SCAN": {"on_each_member's_sign": {"agree": 4, "disagree": 0}, "on_each_pair's_order": {"agree": 3, "disagree": 0, "too_close_to_tell": 3}, "mean_difference": 0.233, "mean_absolute_difference_as_percent_of_the_mean_size": 8.3, "mean_absolute_difference_in_changes_between_members_as_percent_of_their_mean_size": 14.0}}}, {"quantity": "Cl 2p3/2 binding energy from the Fermi level, in eV", "methods_and_checks": ["Plane-wave PAW DFT in VASP 6.6.1, as the difference of total energies with and without a core hole, corrected on a surface for the hole's periodic images. Each functional takes the same structure, which r²SCAN+rVV10 in our DFT code relaxed, mostly from a learned potential's proposal. Each element's binding energies are tied to one measured line, so the functionals' agreement on their size shows little, and it's their changes between members that test them. The runs have a frozen core, and on our test molecules r²SCAN's 2p shifts of Al, Si, P and S were on average 6 to 7% larger than all-electron PySCF's, by up to 0.6 eV, and some metals' were off by as large a share or more. A small shift whose initial- and final-state parts nearly cancel can be off by a larger one. A member with unlike atoms of an element gives the sort that its note names. Unless the quantity names an element, that atom can be of another element from one member to the next, as the one that binds comes first. Outside metals each face has its own zero, its vacuum level, so a change of binding energy between faces includes that of their potentials, and spectra wouldn't show it as it stands. Members can differ in their site and coverage, and their own records have the known errors."], "members": [{"member": "bare Cu(111)", "note": "2p3/2 of Cl, bonded to 3 Cu of the surface; its sort is unchecked against measurements", "r²SCAN": 198.36, "RPBE": 198.41, "PBEsol": 198.43}, {"member": "bare Ru(0001)", "note": "2p3/2 of Cl, bonded to 3 Ru of the surface; its sort is unchecked against measurements", "r²SCAN": 198.89, "RPBE": 198.96, "PBEsol": 199.01}, {"member": "bare Rh(111)", "note": "2p3/2 of Cl, bonded to 3 Rh of the surface; its sort is unchecked against measurements", "r²SCAN": 198.65, "RPBE": 198.72, "PBEsol": 198.78}, {"member": "bare Ir(111)", "note": "2p3/2 of Cl, bonded to 3 Ir of the surface; its sort is unchecked against measurements", "r²SCAN": 198.78, "RPBE": 198.86, "PBEsol": 198.92}], "agreement": {"margin": 0.1, "all methods": {"on_each_member's_sign": {"agree": 4, "disagree": 0}, "on_each_pair's_order": {"agree": 5, "disagree": 0, "too_close_to_tell": 1}}, "RPBE against r²SCAN": {"on_each_member's_sign": {"agree": 4, "disagree": 0}, "on_each_pair's_order": {"agree": 5, "disagree": 0, "too_close_to_tell": 1}, "mean_difference": 0.0675, "mean_absolute_difference_as_percent_of_the_mean_size": 0.0, "mean_absolute_difference_in_changes_between_members_as_percent_of_their_mean_size": 5.2}, "PBEsol against r²SCAN": {"on_each_member's_sign": {"agree": 4, "disagree": 0}, "on_each_pair's_order": {"agree": 5, "disagree": 0, "too_close_to_tell": 1}, "mean_difference": 0.115, "mean_absolute_difference_as_percent_of_the_mean_size": 0.1, "mean_absolute_difference_in_changes_between_members_as_percent_of_their_mean_size": 12.8}}}, {"quantity": "shift from free SiMe2Cl2's Cl bonded to Si, in eV", "methods_and_checks": ["Plane-wave PAW DFT in VASP 6.6.1, as the difference of total energies with and without a core hole, corrected on a surface for the hole's periodic images. Each functional takes the same structure, which r²SCAN+rVV10 in our DFT code relaxed, mostly from a learned potential's proposal. Each element's binding energies are tied to one measured line, so the functionals' agreement on their size shows little, and it's their changes between members that test them. The runs have a frozen core, and on our test molecules r²SCAN's 2p shifts of Al, Si, P and S were on average 6 to 7% larger than all-electron PySCF's, by up to 0.6 eV, and some metals' were off by as large a share or more. A small shift whose initial- and final-state parts nearly cancel can be off by a larger one. A member with unlike atoms of an element gives the sort that its note names. Unless the quantity names an element, that atom can be of another element from one member to the next, as the one that binds comes first. Outside metals each face has its own zero, its vacuum level, so a change of binding energy between faces includes that of their potentials, and spectra wouldn't show it as it stands. Members can differ in their site and coverage, and their own records have the known errors."], "members": [{"member": "bare Cu(111)", "note": "2p3/2 of Cl, bonded to 3 Cu of the surface; counted from free SiMe2Cl2's Cl bonded to Si; its sort is unchecked against measurements", "r²SCAN": -2.61, "RPBE": -2.71, "PBEsol": -2.46}, {"member": "bare Ru(0001)", "note": "2p3/2 of Cl, bonded to 3 Ru of the surface; counted from free SiMe2Cl2's Cl bonded to Si; its sort is unchecked against measurements", "r²SCAN": -1.88, "RPBE": -1.92, "PBEsol": -1.62}, {"member": "bare Rh(111)", "note": "2p3/2 of Cl, bonded to 3 Rh of the surface; counted from free SiMe2Cl2's Cl bonded to Si; its sort is unchecked against measurements", "r²SCAN": -2.04, "RPBE": -2.05, "PBEsol": -1.74}, {"member": "bare Ir(111)", "note": "2p3/2 of Cl, bonded to 3 Ir of the surface; counted from free SiMe2Cl2's Cl bonded to Si; its sort is unchecked against measurements", "r²SCAN": -1.48, "RPBE": -1.52, "PBEsol": -1.25}], "agreement": {"margin": 0.1, "all methods": {"on_each_member's_sign": {"agree": 4, "disagree": 0}, "on_each_pair's_order": {"agree": 6, "disagree": 0}}, "RPBE against r²SCAN": {"on_each_member's_sign": {"agree": 4, "disagree": 0}, "on_each_pair's_order": {"agree": 6, "disagree": 0}, "mean_difference": -0.0475, "mean_absolute_difference_as_percent_of_the_mean_size": 2.4, "mean_absolute_difference_in_changes_between_members_as_percent_of_their_mean_size": 7.6}, "PBEsol against r²SCAN": {"on_each_member's_sign": {"agree": 4, "disagree": 0}, "on_each_pair's_order": {"agree": 6, "disagree": 0}, "mean_difference": 0.235, "mean_absolute_difference_as_percent_of_the_mean_size": 11.7, "mean_absolute_difference_in_changes_between_members_as_percent_of_their_mean_size": 13.5}}}, {"quantity": "C 1s binding energy from the Fermi level, in eV", "methods_and_checks": ["Plane-wave PAW DFT in VASP 6.6.1, as the difference of total energies with and without a core hole, corrected on a surface for the hole's periodic images. Each functional takes the same structure, which r²SCAN+rVV10 in our DFT code relaxed, mostly from a learned potential's proposal. Each element's binding energies are tied to one measured line, so the functionals' agreement on their size shows little, and it's their changes between members that test them. The runs have a frozen core, and on our test molecules r²SCAN's 2p shifts of Al, Si, P and S were on average 6 to 7% larger than all-electron PySCF's, by up to 0.6 eV, and some metals' were off by as large a share or more. A small shift whose initial- and final-state parts nearly cancel can be off by a larger one. A member with unlike atoms of an element gives the sort that its note names. Unless the quantity names an element, that atom can be of another element from one member to the next, as the one that binds comes first. Outside metals each face has its own zero, its vacuum level, so a change of binding energy between faces includes that of their potentials, and spectra wouldn't show it as it stands. Members can differ in their site and coverage, and their own records have the known errors."], "members": [{"member": "bare Cu(111)", "note": "1s of C in C2H6ClSi, bonded to 3 H and Si; its sort is unchecked against measurements", "r²SCAN": 283.68, "RPBE": 283.73, "PBEsol": 283.69}, {"member": "bare Ru(0001)", "note": "1s of C in C2H6ClSi, bonded to 3 H and Si, and to Ru of the surface; its sort is unchecked against measurements", "r²SCAN": 283.69, "RPBE": 283.72, "PBEsol": 283.72}, {"member": "bare Rh(111)", "note": "1s of C in C2H6ClSi, bonded to 3 H and Si; its sort is unchecked against measurements", "r²SCAN": 283.55, "RPBE": 283.6, "PBEsol": 283.55}, {"member": "bare Ir(111)", "note": "1s of C in C2H6ClSi, bonded to 3 H and Si; its sort is unchecked against measurements", "r²SCAN": 283.41, "RPBE": 283.49, "PBEsol": 283.44}], "agreement": {"margin": 0.1, "all methods": {"on_each_member's_sign": {"agree": 4, "disagree": 0}, "on_each_pair's_order": {"agree": 5, "disagree": 0, "too_close_to_tell": 1}}, "RPBE against r²SCAN": {"on_each_member's_sign": {"agree": 4, "disagree": 0}, "on_each_pair's_order": {"agree": 5, "disagree": 0, "too_close_to_tell": 1}, "mean_difference": 0.0525, "mean_absolute_difference_as_percent_of_the_mean_size": 0.0, "mean_absolute_difference_in_changes_between_members_as_percent_of_their_mean_size": 15.5}, "PBEsol against r²SCAN": {"on_each_member's_sign": {"agree": 4, "disagree": 0}, "on_each_pair's_order": {"agree": 5, "disagree": 0, "too_close_to_tell": 1}, "mean_difference": 0.0175, "mean_absolute_difference_as_percent_of_the_mean_size": 0.0, "mean_absolute_difference_in_changes_between_members_as_percent_of_their_mean_size": 11.3}}}, {"quantity": "shift from free SiMe2Cl2's C bonded to 3 H and Si, in eV", "methods_and_checks": ["Plane-wave PAW DFT in VASP 6.6.1, as the difference of total energies with and without a core hole, corrected on a surface for the hole's periodic images. Each functional takes the same structure, which r²SCAN+rVV10 in our DFT code relaxed, mostly from a learned potential's proposal. Each element's binding energies are tied to one measured line, so the functionals' agreement on their size shows little, and it's their changes between members that test them. The runs have a frozen core, and on our test molecules r²SCAN's 2p shifts of Al, Si, P and S were on average 6 to 7% larger than all-electron PySCF's, by up to 0.6 eV, and some metals' were off by as large a share or more. A small shift whose initial- and final-state parts nearly cancel can be off by a larger one. A member with unlike atoms of an element gives the sort that its note names. Unless the quantity names an element, that atom can be of another element from one member to the next, as the one that binds comes first. Outside metals each face has its own zero, its vacuum level, so a change of binding energy between faces includes that of their potentials, and spectra wouldn't show it as it stands. Members can differ in their site and coverage, and their own records have the known errors."], "members": [{"member": "bare Cu(111)", "note": "1s of C in C2H6ClSi, bonded to 3 H and Si; counted from free SiMe2Cl2's C bonded to 3 H and Si; its sort is unchecked against measurements", "r²SCAN": -1.99, "RPBE": -2.13, "PBEsol": -1.95}, {"member": "bare Ru(0001)", "note": "1s of C in C2H6ClSi, bonded to 3 H and Si, and to Ru of the surface; counted from free SiMe2Cl2's C bonded to 3 H and Si; its sort is unchecked against measurements", "r²SCAN": -1.78, "RPBE": -1.89, "PBEsol": -1.68}, {"member": "bare Rh(111)", "note": "1s of C in C2H6ClSi, bonded to 3 H and Si; counted from free SiMe2Cl2's C bonded to 3 H and Si; its sort is unchecked against measurements", "r²SCAN": -1.84, "RPBE": -1.91, "PBEsol": -1.74}, {"member": "bare Ir(111)", "note": "1s of C in C2H6ClSi, bonded to 3 H and Si; counted from free SiMe2Cl2's C bonded to 3 H and Si; its sort is unchecked against measurements", "r²SCAN": -1.55, "RPBE": -1.63, "PBEsol": -1.49}], "agreement": {"margin": 0.1, "all methods": {"on_each_member's_sign": {"agree": 4, "disagree": 0}, "on_each_pair's_order": {"agree": 5, "disagree": 0, "too_close_to_tell": 1}}, "RPBE against r²SCAN": {"on_each_member's_sign": {"agree": 4, "disagree": 0}, "on_each_pair's_order": {"agree": 5, "disagree": 0, "too_close_to_tell": 1}, "mean_difference": -0.1, "mean_absolute_difference_as_percent_of_the_mean_size": 5.6, "mean_absolute_difference_in_changes_between_members_as_percent_of_their_mean_size": 17.4}, "PBEsol against r²SCAN": {"on_each_member's_sign": {"agree": 4, "disagree": 0}, "on_each_pair's_order": {"agree": 5, "disagree": 0, "too_close_to_tell": 1}, "mean_difference": 0.075, "mean_absolute_difference_as_percent_of_the_mean_size": 4.2, "mean_absolute_difference_in_changes_between_members_as_percent_of_their_mean_size": 15.9}}}, {"quantity": "shift from the substrate's own line, of a surface atom that the species has changed, in eV", "methods_and_checks": ["Plane-wave PAW DFT in VASP 6.6.1, as the difference of total energies with and without a core hole, corrected on a surface for the hole's periodic images. Each functional takes the same structure, which r²SCAN+rVV10 in our DFT code relaxed, mostly from a learned potential's proposal. Each element's binding energies are tied to one measured line, so the functionals' agreement on their size shows little, and it's their changes between members that test them. The runs have a frozen core, and on our test molecules r²SCAN's 2p shifts of Al, Si, P and S were on average 6 to 7% larger than all-electron PySCF's, by up to 0.6 eV, and some metals' were off by as large a share or more. A small shift whose initial- and final-state parts nearly cancel can be off by a larger one. A member with unlike atoms of an element gives the sort that its note names. Unless the quantity names an element, that atom can be of another element from one member to the next, as the one that binds comes first. Outside metals each face has its own zero, its vacuum level, so a change of binding energy between faces includes that of their potentials, and spectra wouldn't show it as it stands. Members can differ in their site and coverage, and their own records have the known errors."], "members": [{"member": "bare Cu(111)", "note": "2p3/2 of surface Cu bonded to 9 Cu, and to Cl of the species; its sort is unchecked against measurements", "r²SCAN": -0.2, "RPBE": -0.21, "PBEsol": -0.21}, {"member": "bare Ru(0001)", "note": "3d5/2 of surface Ru bonded to 9 Ru, and to Si of the species; its sort is unchecked against measurements", "r²SCAN": -0.38, "RPBE": -0.37, "PBEsol": -0.38}, {"member": "bare Rh(111)", "note": "3d5/2 of surface Rh bonded to 9 Rh, and to Si of the species; its sort is unchecked against measurements", "r²SCAN": -0.11, "RPBE": -0.15, "PBEsol": -0.2}, {"member": "bare Ir(111)", "note": "4f7/2 of surface Ir bonded to 9 Ir, and to Si of the species; its sort is unchecked against measurements", "r²SCAN": -0.33, "RPBE": -0.33, "PBEsol": -0.34}], "agreement": {"margin": 0.1, "all methods": {"on_each_member's_sign": {"agree": 4, "disagree": 0}, "on_each_pair's_order": {"agree": 4, "disagree": 0, "too_close_to_tell": 2}}, "RPBE against r²SCAN": {"on_each_member's_sign": {"agree": 4, "disagree": 0}, "on_each_pair's_order": {"agree": 4, "disagree": 0, "too_close_to_tell": 2}, "mean_difference": -0.01, "mean_absolute_difference_as_percent_of_the_mean_size": 5.9, "mean_absolute_difference_in_changes_between_members_as_percent_of_their_mean_size": 17.0}, "PBEsol against r²SCAN": {"on_each_member's_sign": {"agree": 4, "disagree": 0}, "on_each_pair's_order": {"agree": 4, "disagree": 0, "too_close_to_tell": 2}, "mean_difference": -0.0275, "mean_absolute_difference_as_percent_of_the_mean_size": 10.8, "mean_absolute_difference_in_changes_between_members_as_percent_of_their_mean_size": 28.7}}}]}